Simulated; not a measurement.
{"formula": "Sr2Sb2Se5", "space_group": "Ima2", "property": "Mössbauer parameters", "of": {"nucleus": "121Sb"}, "method": {"name": "r²SCAN+rVV10", "program": "dft", "known_error": "In our tests its isomer shifts missed 16 measured ones by 0.5 mm/s on average, and its quadrupole couplings missed 83 measured ones of various elements, three of them Sb's, by 10% in the median."}, "notes": ["The parameters are for atoms at rest. Velocities are for the γ ray of 37.13 keV. The coupling is eQVzz, for the ground level's tabulated quadrupole moment Q of −543 mb (Stone, IAEA, INDC(NDS)-0833, 2021). A site's number counts its element's sites in the structure's order.", "The isomer shift is against InSb, from the density at the nucleus by a straight line that is fitted to the measured shifts of 16 sites. In our tests that line put InSb itself at +0.47 mm/s, and not at zero. How well it ranks similar crystals hasn't been tested.", "Spin–orbit coupling is left out, which can move the gradients at and beside Sb. In our tests it moved some heavy elements' by next to nothing, and Bi's in Bi₂Se₃ by over half."], "caution": "The crystal's structure or ground state is in some doubt; see the notes after the results.", "values": {"sites": {"Sb1": {"isomer_shift_mm_per_s": -6.55, "quadrupole_coupling_mm_per_s": -5.99, "Vzz_1e21_V_per_m2": 13.7, "asymmetry": 0.56, "Vzz_axis": "at 84° to its shortest bond (to Se)"}, "Sb2": {"isomer_shift_mm_per_s": -3.97, "quadrupole_coupling_mm_per_s": 9.26, "Vzz_1e21_V_per_m2": -21.1, "asymmetry": 0.27, "Vzz_axis": "at 45° to its shortest bond (to Se)"}}, "mean_isomer_shift_mm_per_s": -5.26}, "structure": {"cell": {"a": 18.283, "b": 7.766, "c": 7.88}, "sites": [["Sr", "8c", 0.1104, 0.0041, 0], ["Sb", "4a", 0, 0, 0.4782], ["Sb", "4b", 0.25, 0.5045, 0.0569], ["Se", "4b", 0.25, 0.695, 0.4264], ["Se", "8c", 0.0295, 0.7288, 0.2125], ["Se", "8c", 0.1456, 0.1291, 0.3746]], "relaxed_in": "r²SCAN+rVV10", "starting_structure": "a calculated one from the Alexandria database"}, "ground_state": {"method": "r²SCAN+rVV10", "program": "dft", "energy_above_hull_meV_per_atom": 122, "magnetic_order": "none"}, "notes_on_the_results": {"notes": ["By Löwdin's projections, Sb1's valence shell holds 1.86 s and 2.45 p electrons, of which the p orbital along the axis of Vzz holds 0.79 electrons, and the two across it 0.83 each on average; Sb2's valence shell holds 1.77 s and 2.59 p electrons, of which the p orbital along the axis of Vzz holds 1.02 electrons, and the two across it 0.79 each on average. These counts move charge from anions to cations, so they compare only between sites with like neighbours, and to about 0.03 electron. In our tests such counts followed large changes of a gradient, but not always those of about 10%. In a few test crystals an s electron was worth about −19 mm/s of shift, and a p electron +1.", "The remaining notes are on the crystal's structure and ground state.", "In r²SCAN+rVV10, a gap as narrow as this crystal's is often half the real one, or less."]}, "run_times": {"this_property": ["r²SCAN+rVV10 single point with electric field gradients (18 atoms, 64 k-points): 22 s on 16 vCPUs (AMD EPYC).", "r²SCAN+rVV10 single point (18 atoms, 64 k-points): 30 s on 16 vCPUs (AMD EPYC).", "Together these used 14 vCPU-minutes."]}}